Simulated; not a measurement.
{"reaction": "BiCl2(hmds) → BiCl2 + hmds", "what": "Loss of hmds from (bis(trimethylsilyl)amido)dichlorobismuth as a radical, in the gas", "ligands": {"hmds": "bis(trimethylsilyl)amido"}, "about": "Each species is calculated as one uncharged molecule in vacuum, in its lowest form found, whatever its form in a real solid, liquid or vapour. Molecules are chosen to fill series, and some have never been made.", "series": ["Loss of hmds from MCl2(hmds) as a radical, in the gas", "Loss of X from BiCl2X as a radical, in the gas", "Loss of hmds from Bi(hmds)Z2 as a radical, in the gas"], "method": {"program": "The DFT code, in Gaussian basis sets, with all electrons and scalar relativity (X2C).", "structures": "Shapes, conformers and spins were searched with the learned potential OrbMol-v2. The lowest few of each spin were then relaxed in PBE0-D3(BJ), which also gave the harmonic vibrations. That used x2c-TZVPPall on C and H, and the energies' basis on other atoms.", "energies": "Single points on those structures, each with a search for lower electronic states, in x2c-TZVPPall (quadruple zeta from K on) with added diffuse functions, and with no counterpoise correction. Open shells are unrestricted, and so is a singlet where that lowers it. Each species has the spin that is lowest in ωB97M-V, which is the main method. ωB97M(2) is a double hybrid.", "CCSD(T)": "On restricted Hartree–Fock orbitals, in x2c-TZVPPall, plus MP2's change on going to x2c-QZVPPall with added diffuse functions. Hf to Hg instead have cc-pwCVTZ-PP and cc-pwCVQZ-PP, with core potentials. The valence is correlated, with any shells just under it, and the rest is frozen. It isn't extrapolated to a complete basis.", "thermal_terms": "An ideal gas at 1 bar, of rigid rotors with PBE0-D3(BJ)'s unscaled harmonic vibrations. The entropy of modes under about 100 cm⁻¹ is damped by Grimme's formula. Only one conformer counts, so entropies and free energies of floppy molecules are rough. All the methods share these terms, and the spin–orbit shift.", "charges_and_bond_orders": "Intrinsic charges and spin populations come from the DFT code's own form of intrinsic atomic orbitals, and bond orders are Wiberg–Mayer indices in similar orbitals.", "spin_orbit_coupling": "Its shift is that of self-consistent two-component PBE0, in a triple-zeta basis with spin–orbit core potentials on heavy atoms. A light degenerate radical has its first-order lowering instead, and a free F, Cl or Br atom has its hydride's shift plus that lowering (an atom's from the DFT code's built-in PBE atom)."}, "check_against_measurements": "This reaction counts as unchecked, as the check had too few cases like it. On 36 measured main-group bond enthalpies (nearly all to H, halogens or alkyls, and none of them to Ga or In), ωB97M-V is off by a mean of 10 kJ/mol (3.1%), and passes the marks that were set beforehand.", "check_of_the_search": "Of 139 random reactions that were searched again, with 2.5 times the effort and other random starts, 0 of 263 species and 2 of 32 saddles came out over 4 kJ/mol lower. The largest fall in a barrier was 41 kJ/mol (13%). The reaction enthalpies moved by a mean of 0.1 kJ/mol (0.04%). That leaves out 1 whose repeat hadn't ended.", "products_less_reactants": {"enthalpy_at_298_K_kJ_per_mol": {"ωB97M-V": 260.7, "PBE0-D3(BJ)": 257.4, "r²SCAN-D4": 242.7, "ωB97M(2)": 275.1, "CCSD(T)": 273.9}, "agreement": "The 5 values agree on its sign. They span 32 kJ/mol, or 12% of ωB97M-V's.", "its_parts_kJ_per_mol": {"ωB97M-V electronic energy": 289.2, "spin–orbit shift": -20.2, "PBE0-D3(BJ) zero-point energy": -9.7, "heating to 298 K": 1.4}, "PBE0-D3(BJ)_entropy_at_298_K_J_per_mol_K": 217, "ωB97M-V_Gibbs_energy_at_1_bar_kJ_per_mol": {"298 K": 196, "500 K": 151, "700 K": 107}, "D3(BJ)_dispersion's_part_of_PBE0's_value_kJ_per_mol": 34.6}, "the_broken_bond_in_PBE0-D3(BJ)": {"ligand": "hmds", "distances_Å": {"Bi–N": 2.106}, "bond_order": 0.89, "relaxed_force_constant_N_per_m": 251, "ligand's_intrinsic_charge_e": -0.33, "ligand's_Bader_charge_e": -0.44, "electronic_energy_to_part_the_unrelaxed_fragments_kJ_per_mol": 299, "their_relaxation_afterwards_kJ_per_mol": {"the rest": -1, "the ligand": -14}}, "ceilings_on_the_rate": {"method": "A rough ceiling, as no path was searched: the equilibrium constant, times the rate at which the two products would rejoin if every collision of hard spheres 5 Å across did so, and at most kT/h. A barrier to rejoining, a change of spin or the need to line up makes the real rate lower, perhaps by powers of ten. It's the forward rate alone, in the high-pressure limit, so a small molecule at a reactor's pressure can be far slower, and a surface far faster. The rates aren't checked against measurements, and an error of 10 kJ/mol changes one 8-fold at 300 °C. The methods share their entropies, whose error can be tenfold too, and isn't in the spread.", "200 °C": {"log10_of_the_rate_per_s": {"ωB97M-V": -7.8, "PBE0-D3(BJ)": -7.4, "r²SCAN-D4": -5.8, "ωB97M(2)": -9.3, "CCSD(T)": -9.2}, "spread_across_methods_in_powers_of_ten": 3.6, "in_ωB97M-V": {"set_by": "the products' parting", "ΔH_kJ_per_mol": 259, "log10_of_the_prefactor_of_exp(−ΔH/RT)_per_s": 20.8}}, "300 °C": {"log10_of_the_rate_per_s": {"ωB97M-V": -2.8, "PBE0-D3(BJ)": -2.5, "r²SCAN-D4": -1.1, "ωB97M(2)": -4.1, "CCSD(T)": -4.0}, "spread_across_methods_in_powers_of_ten": 3.0, "in_ωB97M-V": {"set_by": "the products' parting", "ΔH_kJ_per_mol": 257, "log10_of_the_prefactor_of_exp(−ΔH/RT)_per_s": 20.7}}, "400 °C": {"log10_of_the_rate_per_s": {"ωB97M-V": 0.7, "PBE0-D3(BJ)": 1.0, "r²SCAN-D4": 2.1, "ωB97M(2)": -0.4, "CCSD(T)": -0.3}, "spread_across_methods_in_powers_of_ten": 2.5, "in_ωB97M-V": {"set_by": "the products' parting", "ΔH_kJ_per_mol": 256, "log10_of_the_prefactor_of_exp(−ΔH/RT)_per_s": 20.6}}}, "species": [{"species": "BiCl2(hmds)", "name": "(bis(trimethylsilyl)amido)dichlorobismuth", "formula": "C6H18BiCl2NSi2", "spin": "singlet", "starts_relaxed": {"by the learned potential": 32, "by DFT, until clearly higher": 2}, "in_PBE0-D3(BJ)": {"bonds_to_the_centre": [{"ligand": "Cl", "count": 2, "distances_Å": {"Bi–Cl": 2.455}, "bond_order": 0.79, "relaxed_force_constant_N_per_m": 173, "ligand's_intrinsic_charge_e": -0.42}, {"ligand": "hmds", "count": 1, "distances_Å": {"Bi–N": 2.106}, "bond_order": 0.89, "relaxed_force_constant_N_per_m": 251, "ligand's_intrinsic_charge_e": -0.33}], "angles_degrees": {"Cl–Bi–Cl": [98], "Cl–Bi–N": [99]}, "centre's_charge_e": {"intrinsic": 1.17, "Bader": 1.57}, "dipole_moment_D": 4.18, "highest_filled_level_eV": -7.27, "orbital_gap_eV": 5.64, "zero_point_energy_kJ_per_mol": 606.7, "entropy_at_298_K_J_per_mol_K": 631, "strongest_harmonic_infrared_bands_[cm⁻¹,km/mol]": [[836, 104], [862, 132], [887, 477], [935, 456], [1275, 158]], "atoms_Å": "Bi 0.000 0.000 0.000; Cl -1.064 -1.107 1.915; Cl -1.848 1.506 -0.591; C -2.309 -0.808 -3.524; Si -1.889 -1.934 -2.093; C -1.860 -3.706 -2.710; C -3.218 -1.852 -0.787; N -0.306 -1.498 -1.449; Si 1.177 -2.197 -2.052; C 1.391 -3.974 -1.514; C 1.286 -2.051 -3.913; C 2.648 -1.250 -1.343; H -2.360 0.232 -3.195; H -3.277 -1.075 -3.954; H -1.559 -0.878 -4.315; H -1.123 -3.894 -3.492; H -1.683 -4.408 -1.894; H -2.844 -3.929 -3.131; H -3.354 -0.854 -0.372; H -4.164 -2.154 -1.246; H -3.006 -2.536 0.035; H 0.666 -4.639 -1.982; H 2.391 -4.329 -1.778; H 1.276 -4.061 -0.431; H 0.475 -2.575 -4.421; H 1.248 -1.004 -4.220; H 2.228 -2.475 -4.271; H 3.549 -1.698 -1.771; H 2.668 -0.191 -1.615; H 2.753 -1.335 -0.258"}}, {"species": "BiCl2", "name": "bismuth dichloride", "formula": "BiCl2", "spin": "doublet", "⟨S²⟩_in_ωB97M-V": 0.753, "starts_relaxed": {"by the learned potential": 8, "by DFT, until clearly higher": 3}, "in_PBE0-D3(BJ)": {"bonds_to_the_centre": [{"ligand": "Cl", "count": 2, "distances_Å": {"Bi–Cl": 2.427}, "bond_order": 0.91, "relaxed_force_constant_N_per_m": 201, "ligand's_intrinsic_charge_e": -0.38}], "angles_degrees": {"Cl–Bi–Cl": [99]}, "centre's_charge_e": {"intrinsic": 0.76, "Bader": 1.06}, "centre's_intrinsic_spin_population": 0.92, "dipole_moment_D": 3.56, "highest_filled_level_eV": -6.25, "orbital_gap_eV": 2.89, "zero_point_energy_kJ_per_mol": 4.7, "entropy_at_298_K_J_per_mol_K": 319, "strongest_harmonic_infrared_bands_[cm⁻¹,km/mol]": [[106, 2], [327, 71], [347, 27]], "atoms_Å": "Bi 0.000 0.000 0.000; Cl 1.203 -1.969 0.754; Cl -2.207 -0.580 0.827"}}, {"species": "hmds", "name": "bis(trimethylsilyl)aminyl radical", "formula": "C6H18NSi2", "smiles": "C[Si](C)(C)[N][Si](C)(C)C", "spin": "doublet", "⟨S²⟩_in_ωB97M-V": 0.754}], "run_times": ["search over shapes, conformers and spins, with the learned potential OrbMol-v2, 3 runs (3 to 30 atoms): 9 to 247 s each on 4 vCPUs (AMD EPYC, Intel Xeon).", "PBE0-D3(BJ) relaxations and vibrations, in the DFT code (30 atoms): 719 s on 16 vCPUs (AMD EPYC).", "single points in four functionals, with PBE0's charges and bond orders, in the DFT code (30 atoms): 216 s on 16 vCPUs (AMD EPYC).", "PBE0-D3(BJ) relaxations and vibrations, in the DFT code (3 atoms): 240 s on 4 vCPUs (AMD EPYC).", "single points in four functionals, with PBE0's charges and bond orders, in the DFT code (3 atoms): 51 s on 4 vCPUs (AMD EPYC).", "PBE0-D3(BJ) relaxations and vibrations, in the DFT code (27 atoms): 251 s on 8 vCPUs (AMD EPYC).", "single points in four functionals, with PBE0's charges and bond orders, in the DFT code (27 atoms): 218 s on 8 vCPUs (AMD EPYC).", "PBE0 single points without and with spin–orbit coupling, in the DFT code (30 atoms): 34 s on 16 vCPUs (AMD EPYC).", "CCSD(T) in a triple-zeta basis, and MP2 in a quadruple-zeta one, in the DFT code, 2 runs (27 to 30 atoms): 55 to 80 s each on one H200.", "PBE0 single points without and with spin–orbit coupling, in the DFT code (3 atoms): 20 s on 4 vCPUs (AMD EPYC).", "CCSD(T) in a triple-zeta basis, and MP2 in a quadruple-zeta one, in the DFT code (3 atoms): 29 s on 8 vCPUs (AMD EPYC).", "PBE0 single points without and with spin–orbit coupling, in the DFT code (27 atoms): 136 s on 8 vCPUs (AMD EPYC).", "PBE0-D3(BJ) single points of the two unrelaxed fragments, in the DFT code (27 atoms): 22 s on 8 vCPUs (AMD EPYC)."]}